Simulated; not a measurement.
{"formula": "Ce2PaO6", "space_group": "P-3m1", "property": "band gap", "method": {"name": "HSE06, without phonons or spin–orbit coupling", "program": "The DFT code, with its own PAW data", "known_error": "We have no test on such magnets, and in our tests on 44 magnetic insulators of 3d metals HSE06 missed the measured gap by 0.7 eV on average."}, "notes": ["Spin–orbit coupling, which is left out, may narrow this gap, as it does those of UO₃'s forms by 0.4 to 1.0 eV (Wei et al., 2025).", "Without it, HSE06's gaps for four of those are 0.3 to 1.3 eV wider than the measured ones.", "HSE06 with spin–orbit coupling isn't set up here for magnets.", "The remaining notes are on the crystal's structure and ground state.", "Few compounds of Pa have been made, so a missing competing phase is likelier than usual.", "r²SCAN leaves the 4f electron of trivalent Ce at the Fermi level, which can make an insulator a metal. A partly filled 4f shell has several states in r²SCAN, and a calculation can end in one that is up to 0.1 eV per atom above the lowest.", "Without a U, r²SCAN can turn an insulating oxide or halide with moments into a metal.", "r²SCAN can give a metal moments that are too large, or that the real one lacks, and can choose the wrong order."], "caution": "The crystal's structure or ground state is in some doubt; see the notes after the results.", "structure": {"cell": {"a": 3.883, "c": 9.441}, "sites": [["Ce", "2d", "1/3", "2/3", 0.336], ["Pa", "1a", 0, 0, 0], ["O", "2c", 0, 0, 0.2302], ["O", "2d", "1/3", "2/3", 0.0682], ["O", "2d", "1/3", "2/3", 0.5865]], "relaxed_in": "r²SCAN", "starting_structure": "a guess, made by putting other elements into another crystal's structure, and relaxing or resizing it with learned potentials"}, "values": {"band_gap_eV": 0.24, "gap_type": null, "least_direct_gap_eV": null, "band_gap_with_spin_orbit_eV": null, "sizes_of_the_largest_moments_within_atomic_spheres_μB": {"Ce": 0.51}}, "ground_state": {"method": "r²SCAN", "program": "dft", "energy_above_hull_meV_per_atom": 0, "band_gap_eV": 0.0, "band_gap_with_spin_orbit_eV": 0.0, "magnetic_order": "ferromagnetic", "kind_of_order_is_decided_in_this_method": false}, "notes_on_the_results": {"notes": ["By itself the majority spin has a gap of 0.24 eV, and the minority spin one of 4.93.", "The band edges were sought over the whole zone, but the least direct gap wasn't.", "HSE06's state is the lowest that the DFT code found in a search among other orbitals, spin states and valences, in the ground state's cell and magnetic order.", "It lies 0.9 meV per atom below the state that HSE06 reaches without a search, which has no gap.", "So the result hangs on a very small difference in energy.", "Its electrons have less symmetry than the structure, which wasn't relaxed in that state.", "A distortion would probably widen the gap.", "The search can miss a lower state, and doesn't try orders of the charges or orbitals that need a larger cell.", "The gap is from a k-mesh of 144 points, and changes by under 1% on one of 384.", "The remaining notes are on the crystal's structure and ground state.", "The magnetic order is undecided, since the lowest states are too close to rank with confidence."]}, "run_times": {"this_property": ["HSE06 single point (9 atoms, 144 k-points, spin-polarised): 15 s on 16 vCPUs (Intel Xeon).", "HSE06 search for a lower state of the electrons (9 atoms, 144 k-points, spin-polarised): 7.8 min on 16 vCPUs (Intel Xeon).", "HSE06 single point with a search for the band edges (9 atoms, 144 k-points, spin-polarised): 24 s on 16 vCPUs (Intel Xeon).", "HSE06 single point with a search for the band edges, on a denser k-mesh (9 atoms, 384 k-points, spin-polarised): 85 s on 16 vCPUs (Intel Xeon).", "Together these used 2.6 vCPU-hours."]}}